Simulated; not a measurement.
{"compound": "Ga(C11H24N3)3", "formula": "C33H72GaN9", "g_per_mol": 664.7, "ligands_with_charges_guessed_from_their_bond_lengths": {"C11H24N3": "CCN(CC)C(=NC(C)C)[N-]C(C)C, bound by 2 N in the start"}, "crystal": "This packing is hypothetical. The start is the measured structure of In(C11H24N3)3 (at 111 K, Gebhard et al., 2014, doi:10.1039/c3dt52746h; COD 7028602), with its In replaced by Ga. A real crystal of the compound, if there is one, may pack or join in another way, which would probably make it less volatile. As it's used here, it's in C2/c and is made of molecules, with 2 C33H72GaN9 in a primitive cell.", "method": "Plane-wave PAW DFT in VASP 6.6.1, at 520 eV, without spin–orbit coupling. rev-vdW-DF2 relaxed the crystal, with its cell and in its starting symmetry unless a mode at Γ proved clearly unstable, and the free molecule. r²SCAN-D4, r²SCAN+rVV10 and, in all but the dearest crystals, PBE0-D4 are single points on those structures. The compound is taken to stay this crystal and to evaporate whole: melting, other crystal forms, the loss of a ligand and decomposition weren't calculated, so a value doesn't show that it can be sublimed. Each molecule is in a cube that keeps it over 9 Å from its images, with a dipole correction. The crystal's k-mesh is 2×2×1 for its energies, in a primitive cell of 10.3×10.3×19.2 Å, and repeats over at least 10.5 Å for its relaxation. PBE0's exact exchange is cut off at 7 Å in both phases. No larger or smaller molecule was tried in the vapour. Its vibrations weren't calculated, so it has no vapour pressure, and the crystal's stability is untested.", "known_errors": ["In a check against measurements, rev-vdW-DF2 met our marks for enthalpies and temperatures, but missed our mark for changes between like compounds. They're mostly halides, carbonyls, cyclopentadienyls and β-diketonates, with no amide or alkoxide. Some vibrations, single points and gases' shapes were redone after its first scores.", "On 69 measured crystals the enthalpy's mean error was 13% in rev-vdW-DF2, 13% in r²SCAN-D4, 19% in r²SCAN+rVV10 and 11% in PBE0-D4, with biases of +8%, +3%, +17% and +3%. Part of that is the measurements', as two of one compound differ by 13% on average, in the 39 that have several. In rev-vdW-DF2 the change between 92 like pairs was off by 14 kJ/mol (81% of its mean size), with the right sign in 40 of the 53 changes of 10 kJ/mol or more.", "On 29, the kelvins at which a measured pressure is reached were off by 8%, 12%, 8% and 12%, in that order of methods, and the pressures by a mean 1.0, 1.6, 1.0 and 1.7 powers of ten. For the 16 metal-organics, hypothetical packings included, log10 of the calculated pressure over the measured one averaged +1.2, +1.9, +0.1 and +2.4, and 9 M(acac)3's entropies of sublimation were 12 to 20% too high, which r²SCAN+rVV10's high enthalpies offset.", "Hypothetical packings were off by 24% in 25 enthalpies and 15% in 6 temperatures, in rev-vdW-DF2. The worst temperature, ZrBr4's, was off by -44%.", "A second DFT program, our DFT code, repeated 44 early crystals' static energies on the same structures. It differed by a mean 1.5% in r²SCAN+rVV10, but was always lower in rev-vdW-DF2: by 4 to 7% for compounds with carbon, and by up to 18% for halides.", "In small crystals, 680 eV (six tested) or finer grids (five) moved the static energies by 0.6% at most. Another 3 Å on the least vacuum and the mesh's least repeat (eleven) moved them by up to 0.3%, or 2% in SbI3. A larger cell for the vibrations moved six crystals' entropies by up to 1.6%, and their lowest optical modes by up to 7%, but in 39 whose first cell had forces of over 0.04 eV/Å it moved the entropy by up to 6%, and in 17 of those a low mode by 10 to 58%. ", "For a random 30 early molecules of over 35 atoms, a longer search of the gas's shapes, from another seed, gained at most 0.6 kJ/mol (0.3% of the static energy). "], "spin": {"net_unpaired_electrons": "0", "about": "No other spin of the crystal's own molecule was calculated."}, "sublimation": [{"change": "Ga(C11H24N3)3, crystal → Ga(C11H24N3)3, gas", "static_energy_kJ_per_mol": {"rev-vdW-DF2": 160.1, "r²SCAN-D4": 137.4, "r²SCAN+rVV10": 166.0, "PBE0-D4": 129.0, "range": "37.0 kJ/mol, 25% of their mean size"}, "enthalpy_at_298_K_kJ_per_mol_guessed_as_2RT_less": {"rev-vdW-DF2": 155.1, "r²SCAN-D4": 132.4, "r²SCAN+rVV10": 161.1, "PBE0-D4": 124.1, "range": "37.0 kJ/mol, 26% of their mean size"}}], "parts_of_the_first_static_energy_kJ_per_mol": {"parting_the_rigid_molecules_in_rev-vdW-DF2": 173.2, "their_relaxing_in_the_gas_in_rev-vdW-DF2": -13.1, "the_D4_term_of_r²SCAN-D4": 107.6, "the_D4_term_of_PBE0-D4": 161.6}, "in_rev-vdW-DF2": {"mean_bonds_Å": {"relaxed_crystal": {"Ga–N": 2.117}, "gas": {"Ga–N": 2.114}}, "crystal": {"density_g_per_cm3": 1.139, "short_contacts_between_molecules_Å": {"H···H": 2.13, "C···H": 2.83, "C···C": 3.76}, "space_group": "C2/c", "hall_symbol": "-C 2yc", "cell_Å_and_degrees": [16.475, 12.412, 19.163, 90.0, 98.458, 90.0], "fractional_sites": "Ga 0.5000 0.6890 0.2500; N 0.5739 0.8516 0.4251; N 0.5000 0.3718 0.2500; N 0.4715 0.7959 0.3292; N 0.5968 0.7273 0.3316; N 0.9518 0.0445 0.2852; C 0.5484 0.7918 0.3635; C 0.5000 0.4844 0.2500; C 0.6491 0.0213 0.4596; C 0.5771 0.7382 0.5334; C 0.5889 0.2422 0.3264; C 0.3338 0.8299 0.3594; C 0.3934 0.9547 0.2773; C 0.2438 0.2039 0.3261; C 0.1662 0.0592 0.3792; C 0.4448 0.5574 0.4135; C 0.8194 0.0133 0.3290; C 0.6541 0.9041 0.4360; C 0.5356 0.8297 0.4878; C 0.5768 0.3109 0.2594; C 0.4133 0.8800 0.3413; C 0.6731 0.6809 0.3678; C 0.9130 0.0020 0.3434; H 0.7097 0.0601 0.4626; H 0.6301 0.0277 0.5122; H 0.6049 0.0665 0.4219; H 0.5482 0.7284 0.5814; H 0.6428 0.7540 0.5502; H 0.5712 0.6615 0.5043; H 0.6484 0.2001 0.3311; H 0.5409 0.1801 0.3257; H 0.5886 0.2927 0.3737; H 0.3452 0.7784 0.4067; H 0.3054 0.7798 0.3150; H 0.2894 0.8926 0.3688; H 0.4482 0.9997 0.2677; H 0.3457 0.0134 0.2860; H 0.3713 0.9070 0.2299; H 0.2290 0.1699 0.2728; H 0.3013 0.1664 0.3515; H 0.7545 0.7909 0.3212; H 0.1182 0.0404 0.4116; H 0.2249 0.0275 0.4066; H 0.1509 0.0178 0.3282; H 0.9074 0.0342 0.4544; H 0.5086 0.5346 0.4324; H 0.4417 0.6454 0.4067; H 0.7928 0.9778 0.2781; H 0.8018 0.0989 0.3285; H 0.7918 0.9732 0.3711; H 0.6779 0.9012 0.3854; H 0.6992 0.8607 0.4750; H 0.4707 0.8095 0.4708; H 0.5362 0.9043 0.5194; H 0.6274 0.3690 0.2621; H 0.5811 0.2586 0.2133; H 0.4414 0.9303 0.3863; H 0.6878 0.7176 0.4207; H 0.4281 0.4155 0.3498"}, "gas": {"Ga(C11H24N3)3": {"search": "The learned potential OrbMol-v2 relaxed 40 shaken starts, with any groups turned, and no other isomer tried. DFT relaxed the shape that it has in the crystal's start, and the potential's lowest. They ended within 0.3 kJ/mol.", "ligand_atoms_at_bonding_distance": "Ga has 6 N", "dipole_D": 0.04, "structure_Å": "Ga 0.000 0.000 0.000; N -2.141 -0.557 3.254; N -0.529 3.238 -2.173; N 2.670 -2.681 -1.081; N -1.903 -0.317 0.864; N -0.051 -0.191 2.105; N 0.122 2.106 -0.143; N -0.604 0.848 -1.840; N 0.404 -1.969 -0.655; N 2.033 -0.477 -0.331; C -1.380 -0.359 2.097; C -0.341 2.086 -1.400; C 1.721 -1.727 -0.697; C -3.224 1.333 4.460; C -2.494 -2.821 4.229; C -2.641 4.554 -2.085; C 1.229 4.091 -3.717; C 3.655 -4.290 0.544; C 3.475 -2.867 -3.430; C -3.946 -1.215 -0.200; C -3.557 1.257 -0.098; C 1.601 0.605 3.762; C 1.732 -1.731 2.871; C 1.509 3.660 1.186; C -0.844 3.161 1.880; C -2.088 -0.116 -3.565; C 0.393 -0.403 -3.731; C -0.861 -3.605 0.710; C -1.119 -3.559 -1.780; C 3.136 1.321 -1.631; C 4.042 0.624 0.596; C -2.044 0.359 4.383; C -3.056 -1.686 3.367; C -1.805 3.504 -2.825; C 0.545 4.207 -2.350; C 3.818 -2.980 -0.235; C 2.541 -3.404 -2.340; C -3.324 -0.077 0.621; C 0.784 -0.584 3.238; C 0.102 3.311 0.683; C -0.730 0.529 -3.260; C -0.146 -3.323 -0.616; C 3.313 0.143 -0.666; H -3.116 1.999 5.331; H -4.184 0.803 4.561; H -3.268 1.954 3.552; H -3.219 -3.648 4.296; H -2.275 -2.484 5.254; H -1.563 -3.212 3.790; H -3.590 4.732 -2.616; H -2.112 5.517 -2.012; H -2.873 4.211 -1.066; H 2.025 4.846 -3.812; H 0.517 4.249 -4.542; H 1.680 3.094 -3.837; H 4.547 -4.483 1.161; H 3.522 -5.150 -0.130; H 2.779 -4.235 1.208; H 3.353 -3.447 -4.359; H 4.532 -2.935 -3.130; H 3.245 -1.813 -3.647; H -3.800 -2.195 0.279; H -3.482 -1.255 -1.197; H -5.028 -1.053 -0.332; H -3.245 2.105 0.526; H -4.625 1.383 -0.342; H -2.973 1.282 -1.029; H 2.303 0.948 2.988; H 2.186 0.314 4.650; H 0.960 1.456 4.037; H 1.174 -2.644 2.621; H 2.406 -1.960 3.713; H 2.336 -1.448 1.997; H 2.226 3.776 0.358; H 1.881 2.861 1.845; H 1.495 4.600 1.762; H -1.886 3.046 1.551; H -0.786 4.048 2.532; H -0.567 2.271 2.462; H -2.173 -1.079 -3.041; H -2.197 -0.303 -4.645; H -2.927 0.519 -3.241; H 1.374 0.086 -3.653; H 0.238 -0.694 -4.783; H 0.409 -1.308 -3.108; H -1.335 -4.600 0.690; H -0.158 -3.577 1.554; H -1.635 -2.844 0.883; H -0.648 -3.365 -2.756; H -1.986 -2.889 -1.685; H -1.487 -4.597 -1.775; H 4.101 1.823 -1.810; H 2.740 0.985 -2.600; H 2.429 2.047 -1.205; H 4.190 -0.190 1.322; H 3.456 1.413 1.090; H 5.030 1.041 0.341; H -1.112 0.931 4.284; H -1.964 -0.211 5.328; H -3.259 -2.069 2.357; H -4.027 -1.347 3.776; H -2.370 2.564 -2.874; H -1.636 3.825 -3.870; H 1.291 4.044 -1.561; H 0.156 5.233 -2.209; H 3.948 -2.154 0.476; H 4.740 -3.018 -0.846; H 1.501 -3.317 -2.683; H 2.731 -4.482 -2.178; H -3.844 -0.022 1.597; H 0.126 -0.945 4.052; H -0.271 4.153 0.069; H -0.647 1.468 -3.841; H 0.689 -4.044 -0.703; H 3.947 -0.609 -1.173"}}}, "run_times": ["r²SCAN single point on a molecule, to choose its spin, in VASP (115 atoms): 84 s on 32 vCPUs (AMD EPYC).", "rev-vdW-DF2 relaxation of a crystal and its cell in VASP (230 atoms): 3,075 s on 32 vCPUs (AMD EPYC).", "single points on a crystal, up to r²SCAN+rVV10, in VASP (230 atoms): 1,069 s on 32 vCPUs (Intel Xeon).", "single points on a crystal, up to PBE0, in VASP (230 atoms): 6,201 s on 32 vCPUs (Intel Xeon).", "rev-vdW-DF2 single point on a molecule in its crystal's shape, in VASP (115 atoms): 211 s on 32 vCPUs (AMD EPYC).", "a search of a molecule's shapes, with the learned potential OrbMol-v2 (115 atoms): 1,018 s on 8 vCPUs (AMD EPYC).", "rev-vdW-DF2 relaxation of a molecule in VASP, 2 runs (115 atoms): 647 to 1,818 s each on 32 vCPUs (AMD EPYC).", "single points on a molecule, up to r²SCAN+rVV10, in VASP (115 atoms): 970 s on 32 vCPUs (AMD EPYC).", "single points on a molecule, up to PBE0, in VASP (115 atoms): 585 s on 32 vCPUs (AMD EPYC)."]}